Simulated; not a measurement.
{"series": "Ions by the loss of Me from MMe(SiMe3), in the gas", "what_changes": "the central atom, M", "about": "These values are gathered from the members' own records, and the series may have further members that aren't given here. A pair of members is compared in the methods that have both. The methods disagree on it if two put it in opposite orders, each by more than any stated margin, and it's otherwise too close to tell if one is within that margin. Signs are counted likewise. A percentage is null where the mean size is within the margin. Agreement between methods doesn't show that they're right.", "quantities": [{"quantity": "the threshold at 0 K of dissociative attachment, with the electron on what is lost, in eV", "methods_and_checks": ["A threshold is the least energy that an electron has to bring for the parts at rest, with no barrier or resonance calculated, and a negative one means that the step gives out energy. Single points in PySCF, in a triple-zeta basis with diffuse functions (quadruple zeta for CCSD(T)), on ωB97X-D3(BJ) structures, with a shared spin–orbit shift and, unless the value is vertical, zero-point energy. A member may never have been made. Each ion has the lowest form that any start reached. Other isomers weren't searched for, and may lie lower. Thresholds of attachment aren't checked against measurements."], "members": [{"member": "e⁻ + ZnMe(SiMe3) → Zn(SiMe3) + CH3⁻", "ωB97M-V": 2.96, "PBE0-D3(BJ)": 2.92, "r²SCAN-D4": 2.89, "B2GP-PLYP-D3(BJ)": 2.93, "CCSD(T)": 2.99}, {"member": "e⁻ + AlMe(SiMe3) → Al(SiMe3) + CH3⁻", "ωB97M-V": 2.08, "PBE0-D3(BJ)": 2.39, "r²SCAN-D4": 2.49, "B2GP-PLYP-D3(BJ)": 2.23, "CCSD(T)": 2.1}, {"member": "e⁻ + GaMe(SiMe3) → Ga(SiMe3) + CH3⁻", "ωB97M-V": 1.74, "PBE0-D3(BJ)": 1.93, "r²SCAN-D4": 2.0, "B2GP-PLYP-D3(BJ)": 1.83, "CCSD(T)": 1.72}, {"member": "e⁻ + InMe(SiMe3) → In(SiMe3) + CH3⁻", "ωB97M-V": 1.42, "PBE0-D3(BJ)": 1.53, "r²SCAN-D4": 1.56, "B2GP-PLYP-D3(BJ)": 1.39, "CCSD(T)": 1.33}], "agreement": {"margin": 0.05, "all methods": {"on_each_member's_sign": {"agree": 4, "disagree": 0}, "on_each_pair's_order": {"agree": 6, "disagree": 0}}, "PBE0-D3(BJ) against ωB97M-V": {"on_each_member's_sign": {"agree": 4, "disagree": 0}, "on_each_pair's_order": {"agree": 6, "disagree": 0}, "mean_difference": 0.143, "mean_absolute_difference_as_percent_of_the_mean_size": 7.9, "mean_absolute_difference_in_changes_between_members_as_percent_of_their_mean_size": 22.8}, "r²SCAN-D4 against ωB97M-V": {"on_each_member's_sign": {"agree": 4, "disagree": 0}, "on_each_pair's_order": {"agree": 6, "disagree": 0}, "mean_difference": 0.185, "mean_absolute_difference_as_percent_of_the_mean_size": 10.7, "mean_absolute_difference_in_changes_between_members_as_percent_of_their_mean_size": 31.5}, "B2GP-PLYP-D3(BJ) against ωB97M-V": {"on_each_member's_sign": {"agree": 4, "disagree": 0}, "on_each_pair's_order": {"agree": 6, "disagree": 0}, "mean_difference": 0.045, "mean_absolute_difference_as_percent_of_the_mean_size": 3.7, "mean_absolute_difference_in_changes_between_members_as_percent_of_their_mean_size": 13.3}, "CCSD(T) against ωB97M-V": {"on_each_member's_sign": {"agree": 4, "disagree": 0}, "on_each_pair's_order": {"agree": 6, "disagree": 0}, "mean_difference": -0.015, "mean_absolute_difference_as_percent_of_the_mean_size": 2.0, "mean_absolute_difference_in_changes_between_members_as_percent_of_their_mean_size": 8.1}}}, {"quantity": "the threshold at 0 K of dissociative ionisation, in eV", "methods_and_checks": ["A threshold is the least energy that an electron has to bring for the parts at rest, with no barrier or resonance calculated, and a negative one means that the step gives out energy. Single points in PySCF, in a triple-zeta basis with diffuse functions (quadruple zeta for CCSD(T)), on ωB97X-D3(BJ) structures, with a shared spin–orbit shift and, unless the value is vertical, zero-point energy. A member may never have been made. Each ion has the lowest form that any start reached. Other isomers weren't searched for, and may lie lower. The check that follows covers only the members that are marked as within it. On 16 measured thresholds of dissociative ionisation (of halomethanes, three hydrides and three carbonyls), ωB97M-V is off by a mean of 0.25 eV (2.1%), which passes the limit of 3% that was set beforehand, as do its trends."], "members": [{"member": "e⁻ + ZnMe(SiMe3) → Zn(SiMe3)⁺ + CH3 + 2 e⁻", "ωB97M-V": 8.88, "PBE0-D3(BJ)": 8.79, "r²SCAN-D4": 8.81, "B2GP-PLYP-D3(BJ)": 8.75, "CCSD(T)": 9.0}, {"member": "e⁻ + AlMe(SiMe3) → Al(SiMe3)⁺ + CH3 + 2 e⁻", "ωB97M-V": 8.61, "PBE0-D3(BJ)": 8.71, "r²SCAN-D4": 8.69, "B2GP-PLYP-D3(BJ)": 8.61, "CCSD(T)": 8.8}, {"member": "e⁻ + GaMe(SiMe3) → Ga(SiMe3)⁺ + CH3 + 2 e⁻", "ωB97M-V": 8.27, "PBE0-D3(BJ)": 8.22, "r²SCAN-D4": 8.22, "B2GP-PLYP-D3(BJ)": 8.2, "CCSD(T)": 8.37}, {"member": "e⁻ + InMe(SiMe3) → In(SiMe3)⁺ + CH3 + 2 e⁻", "ωB97M-V": 7.79, "PBE0-D3(BJ)": 7.64, "r²SCAN-D4": 7.59, "B2GP-PLYP-D3(BJ)": 7.58, "CCSD(T)": 7.76}], "agreement": {"margin": 0.05, "all methods": {"on_each_member's_sign": {"agree": 4, "disagree": 0}, "on_each_pair's_order": {"agree": 6, "disagree": 0}}, "PBE0-D3(BJ) against ωB97M-V": {"on_each_member's_sign": {"agree": 4, "disagree": 0}, "on_each_pair's_order": {"agree": 6, "disagree": 0}, "mean_difference": -0.0475, "mean_absolute_difference_as_percent_of_the_mean_size": 1.2, "mean_absolute_difference_in_changes_between_members_as_percent_of_their_mean_size": 21.9}, "r²SCAN-D4 against ωB97M-V": {"on_each_member's_sign": {"agree": 4, "disagree": 0}, "on_each_pair's_order": {"agree": 6, "disagree": 0}, "mean_difference": -0.06, "mean_absolute_difference_as_percent_of_the_mean_size": 1.2, "mean_absolute_difference_in_changes_between_members_as_percent_of_their_mean_size": 23.8}, "B2GP-PLYP-D3(BJ) against ωB97M-V": {"on_each_member's_sign": {"agree": 4, "disagree": 0}, "on_each_pair's_order": {"agree": 6, "disagree": 0}, "mean_difference": -0.103, "mean_absolute_difference_as_percent_of_the_mean_size": 1.2, "mean_absolute_difference_in_changes_between_members_as_percent_of_their_mean_size": 19.1}, "CCSD(T) against ωB97M-V": {"on_each_member's_sign": {"agree": 4, "disagree": 0}, "on_each_pair's_order": {"agree": 6, "disagree": 0}, "mean_difference": 0.095, "mean_absolute_difference_as_percent_of_the_mean_size": 1.3, "mean_absolute_difference_in_changes_between_members_as_percent_of_their_mean_size": 18.8}}}, {"quantity": "the threshold at 0 K of dissociative attachment, with the electron on what remains, in eV", "methods_and_checks": ["A threshold is the least energy that an electron has to bring for the parts at rest, with no barrier or resonance calculated, and a negative one means that the step gives out energy. Single points in PySCF, in a triple-zeta basis with diffuse functions (quadruple zeta for CCSD(T)), on ωB97X-D3(BJ) structures, with a shared spin–orbit shift and, unless the value is vertical, zero-point energy. A member may never have been made. Each ion has the lowest form that any start reached. Other isomers weren't searched for, and may lie lower. Thresholds of attachment aren't checked against measurements."], "members": [{"member": "e⁻ + ZnMe(SiMe3) → Zn(SiMe3)⁻ + CH3", "ωB97M-V": 2.16, "PBE0-D3(BJ)": 2.09, "r²SCAN-D4": 2.03, "B2GP-PLYP-D3(BJ)": 2.11, "CCSD(T)": 2.13}, {"member": "e⁻ + AlMe(SiMe3) → Al(SiMe3)⁻ + CH3", "ωB97M-V": 1.67, "PBE0-D3(BJ)": 1.63, "r²SCAN-D4": 1.54, "B2GP-PLYP-D3(BJ)": 1.65, "CCSD(T)": 1.52}, {"member": "e⁻ + GaMe(SiMe3) → Ga(SiMe3)⁻ + CH3", "ωB97M-V": 1.34, "PBE0-D3(BJ)": 1.31, "r²SCAN-D4": 1.19, "B2GP-PLYP-D3(BJ)": 1.32, "CCSD(T)": 1.24}, {"member": "e⁻ + InMe(SiMe3) → In(SiMe3)⁻ + CH3", "ωB97M-V": 0.87, "PBE0-D3(BJ)": 0.8, "r²SCAN-D4": 0.66, "B2GP-PLYP-D3(BJ)": 0.77, "CCSD(T)": 0.73}], "agreement": {"margin": 0.05, "all methods": {"on_each_member's_sign": {"agree": 4, "disagree": 0}, "on_each_pair's_order": {"agree": 6, "disagree": 0}}, "PBE0-D3(BJ) against ωB97M-V": {"on_each_member's_sign": {"agree": 4, "disagree": 0}, "on_each_pair's_order": {"agree": 6, "disagree": 0}, "mean_difference": -0.0525, "mean_absolute_difference_as_percent_of_the_mean_size": 3.5, "mean_absolute_difference_in_changes_between_members_as_percent_of_their_mean_size": 3.6}, "r²SCAN-D4 against ωB97M-V": {"on_each_member's_sign": {"agree": 4, "disagree": 0}, "on_each_pair's_order": {"agree": 6, "disagree": 0}, "mean_difference": -0.155, "mean_absolute_difference_as_percent_of_the_mean_size": 10.3, "mean_absolute_difference_in_changes_between_members_as_percent_of_their_mean_size": 6.2}, "B2GP-PLYP-D3(BJ) against ωB97M-V": {"on_each_member's_sign": {"agree": 4, "disagree": 0}, "on_each_pair's_order": {"agree": 6, "disagree": 0}, "mean_difference": -0.0475, "mean_absolute_difference_as_percent_of_the_mean_size": 3.1, "mean_absolute_difference_in_changes_between_members_as_percent_of_their_mean_size": 6.4}, "CCSD(T) against ωB97M-V": {"on_each_member's_sign": {"agree": 4, "disagree": 0}, "on_each_pair's_order": {"agree": 6, "disagree": 0}, "mean_difference": -0.105, "mean_absolute_difference_as_percent_of_the_mean_size": 7.0, "mean_absolute_difference_in_changes_between_members_as_percent_of_their_mean_size": 9.5}}}]}